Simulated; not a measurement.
{"formula": "Y2Pd3AlSi4", "space_group": "P-4m2", "property": "electric field gradients and quadrupole couplings", "method": {"name": "r²SCAN", "program": "our DFT code", "known_error": "In our tests on 74 crystals, 83 quadrupole couplings of various elements lay typically 10% from the measured ones, and within 25% four times in five, though small ones can be far off."}, "notes": ["The gradients are for atoms at rest. Vzz is the tensor's principal value of largest size. A coupling is the size of eQVzz/h, for the isotope's tabulated quadrupole moment Q (Stone, IAEA, INDC(NDS)-0833, 2021). A site's number counts its element's sites in the structure's order."], "caution": "Some of these results are doubtful; see the notes after them.", "structure": {"cell": {"a": 3.979, "c": 10.816}, "sites": [["Y", "2g", 0, 0.5, 0.2476], ["Pd", "1a", 0, 0, 0], ["Pd", "2g", 0, 0.5, 0.6326], ["Al", "1b", 0.5, 0.5, 0], ["Si", "1c", 0.5, 0.5, 0.5], ["Si", "1d", 0, 0, 0.5], ["Si", "2g", 0, 0.5, 0.8545]], "relaxed_in": "r²SCAN", "starting_structure": "a calculated one from the Alexandria database"}, "values": {"sites": {"Y": {"Vzz_1e21_V_per_m2": 5.26, "asymmetry": 0.07}, "Pd1": {"Vzz_1e21_V_per_m2": -4.66, "asymmetry": 0.0, "isotope": "105Pd", "quadrupole_coupling_size_MHz": 74.3, "highest_NQR_line_MHz": 22.3}, "Pd2": {"Vzz_1e21_V_per_m2": -5.64, "asymmetry": 0.17, "isotope": "105Pd", "quadrupole_coupling_size_MHz": 89.9, "highest_NQR_line_MHz": 26.8}, "Al": {"Vzz_1e21_V_per_m2": -1.11, "asymmetry": 0.0, "Vzz_axis": "along c", "isotope": "27Al", "quadrupole_coupling_size_MHz": 3.95, "highest_NQR_line_MHz": 1.18}, "Si1": {"Vzz_1e21_V_per_m2": -3.63, "asymmetry": 0.0}, "Si2": {"Vzz_1e21_V_per_m2": -3.61, "asymmetry": 0.0}, "Si3": {"Vzz_1e21_V_per_m2": -0.58, "asymmetry": 0.57}}}, "ground_state": {"method": "r²SCAN", "program": "our DFT code", "energy_above_hull_meV_per_atom": 44, "magnetic_order": "none"}, "notes_on_the_results": {"notes": ["By Löwdin's projections, Al's p orbital along the axis of Vzz holds 0.79 electrons, and the two across it 0.74 each on average. These counts move charge from anions to cations, so they compare only between sites with like neighbours, and to about 0.03 electron. In our tests an imbalance of under 0.2 electron followed the gradient poorly.", "The gradient at Pd1 and Pd2 is what is left of large parts that cancel. In our repeats of gradients over 0.3 × 10²¹ V/m² that passed our other checks, our DFT code's and VASP's sizes differed by over a quarter at 3 of 36 sites of Pd and 12 of 55 of Pt.", "At Y, Pd1, Pd2, Si1, Si2 and Si3, a coarser mesh of k-points may change the gradient by up to a quarter, or by 0.04 × 10²¹ V/m² where it is small."]}, "run_times": {"this_property": ["Our DFT code, r²SCAN single point with electric field gradients (10 atoms, 2,250 k-points): 21 s on 16 vCPUs (AMD EPYC).", "Our DFT code, r²SCAN single point with electric field gradients (10 atoms, 1,024 k-points): 28 s on 4 vCPUs (AMD EPYC).", "Our DFT code, r²SCAN single point (10 atoms, 486 k-points): 28 s on 4 vCPUs (AMD EPYC).", "Together these used 9.3 vCPU-minutes."]}}